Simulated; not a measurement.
{"formula": "Ba2PdHfO6", "space_group": "Fm-3m", "property": "band gap", "method": {"name": "HSE06, without phonons or spin–orbit coupling, but for the values that name the coupling", "program": "dft", "known_error": "We have no test on such crystals, and in our tests on nine compounds of Pd, Pt or Ir without moments, none an oxide, fluoride or chloride, HSE06 missed the measured gap by 0.3 eV on average, either way."}, "notes": ["If this gap lies between the filled and the empty d levels of Pd, excitations within that shell can absorb light far below it.", "The change that spin–orbit coupling makes to the gap is from HSE06 made self-consistent with it."], "structure": {"cell": {"a": 8.168}, "sites": [["Ba", "8c", 0.25, 0.25, 0.25], ["Pd", "4a", 0, 0, 0], ["Hf", "4b", 0.5, 0.5, 0.5], ["O", "24e", 0.2469, 0, 0]], "relaxed_in": "r²SCAN", "starting_structure": "a calculated one from the Alexandria database"}, "values": {"band_gap_eV": 2.89, "gap_type": "direct", "valence_top_at": "X", "conduction_bottom_at": "X", "least_direct_gap_eV": 2.89, "band_gap_with_spin_orbit_eV": 2.85, "least_direct_gap_with_spin_orbit_eV": 2.85}, "ground_state": {"method": "r²SCAN", "program": "dft", "energy_above_hull_meV_per_atom": 25, "band_gap_eV": 1.53, "band_gap_with_spin_orbit_eV": 1.48, "magnetic_order": "none"}, "run_times": {"this_property": ["HSE06 single point (10 atoms, 4×4×4 k-mesh): 9 s on 16 vCPUs (AMD EPYC).", "HSE06 single point with band energies (10 atoms, 3×3×3 k-mesh, bands at 1 k-point): 10 s on 16 vCPUs (AMD EPYC).", "HSE06+SOC single point with band energies (10 atoms, 3×3×3 k-mesh, bands at 1 k-point): 54 s on 16 vCPUs (AMD EPYC).", "Together these used 19 vCPU-minutes."]}}